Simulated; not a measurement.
{"formula": "Ca2Au15Bi2", "space_group": "R-3m", "property": "plasma frequency and Fermi velocity", "method": {"name": "r²SCAN", "program": "The DFT code and BoltzTraP2 26.3.1", "known_error": "In our tests on 28 metals, its plasma frequencies missed the measured ones by 13% in the median and were mostly too high, most of all in the magnets Fe and FeSn, at 1.7 and 2.6 times the measured."}, "notes": ["BoltzTraP2 interpolated the bands from 3668 irreducible k-points. The sums over the Fermi surface are at 300 K, without spin–orbit coupling. The plasma frequency is Drude's, unscreened. All electrons are taken to have one mean free path λ, which isn't calculated. Correlations that make electrons heavier are left out."], "structure": {"cell": {"a": 9.915, "c": 13.861}, "sites": [["Ca", "6c", 0, 0, 0.3616], ["Au", "9d", 0.5, 0, 0.5], ["Au", "18f", 0.3444, 0, 0], ["Au", "18h", 0.1597, 0.8403, 0.5045], ["Bi", "6c", 0, 0, 0.1091]], "relaxed_in": "r²SCAN", "starting_structure": "a calculated one from the Alexandria database"}, "values": {"plasma_frequency_eV": 4.07, "rms_fermi_velocity_1e5_m_per_s": 6.26, "resistivity_times_mean_free_path_1e-16_ohm_m2": 20.2, "lowest_plasma_frequency_eV": 3.45, "highest_plasma_frequency_eV": 5.09, "resistivity_times_mean_free_path_along_best_axis_1e-16_ohm_m2": 13.9, "resistivity_times_mean_free_path_along_worst_axis_1e-16_ohm_m2": 26.1}, "ground_state": {"method": "r²SCAN", "program": "dft", "energy_above_hull_meV_per_atom": 38, "magnetic_order": "none"}, "notes_on_the_results": {"notes": ["The plasma frequency is 3.45 eV in the ab plane and 5.09 along c, with a root mean square of 4.07. On their own k-mesh, these sums have 0.33 states per eV and atom at the Fermi level.", "The resistivity times λ is 26.1 × 10⁻¹⁶ Ω m² in the ab plane and 13.9 along c, with a harmonic mean of 20.2."]}, "run_times": {"this_property": ["r²SCAN single point with band energies, 17 runs (19 atoms, 112 k-points): from 29 s (bands at 31 k-points) to 5.0 min (bands at 612 k-points) on 16 vCPUs (Intel Xeon), summing to 41 min.", "BoltzTraP2, band interpolation and Boltzmann transport, 5 runs (19 atoms): from 2 s (6 bands, 31 irreducible k-points) to 8 s (7 bands, 1,248 irreducible k-points) on 4 vCPUs (AMD EPYC), summing to 22 s.", "BoltzTraP2, band interpolation and Boltzmann transport (19 atoms, 7 bands, 3,668 irreducible k-points): 67 s on 32 vCPUs (AMD EPYC).", "Together these used 12 vCPU-hours."]}}